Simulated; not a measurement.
{"formula": "Pd3Bi2Sb2", "space_group": "C2/m", "property": "optical response and colour of a metal", "method": {"name": "r²SCAN", "program": "dft", "known_error": "In our tests on 21 metals, its reflectance near 633 nm missed the measured one by 4 percentage points in the median, but by 19 to 28 in copper, TiN and AuAl₂, and in an earlier test by 38 in VN."}, "notes": ["The spectrum is that of independent particles, without local fields or spin–orbit coupling. The free electrons' damping isn't calculated, but taken as 0.1 eV. The transitions between bands are smeared by 0.1 eV, and their lifetimes, which would smooth peaks and dips, are left out.", "A reflectance is a flat surface's at normal incidence, and the colour is that of its mirror reflection in daylight. They and ε are means over polarisations. The film is free-standing and has that mean ε, and the sunlight is AM1.5G. The sphere is far smaller than the wavelength, and a value for a range is a mean over photon energy.", "The lowest plasmon is taken as the first energy at which ε₁ rises through zero with an ε₂ under 2, or under 5 if that zero is sharp. The strongest peak of energy loss can lie far higher. Over 8 eV ε₁ often grazes zero, so the plasmon can be many eV wide, and another zero could have counted. Its energy hasn't been tested against measurement."], "structure": {"cell": {"a": 12.984, "b": 4.161, "c": 6.05, "beta": 92.12}, "sites": [["Pd", "2a", 0, 0, 0], ["Pd", "4i", 0.2688, 0, 0.345], ["Bi", "4i", 0.3528, 0, 0.9122], ["Sb", "4i", 0.1008, 0, 0.625]], "relaxed_in": "r²SCAN", "starting_structure": "a calculated one from the Alexandria database"}, "values": {"unscreened_plasma_energy_of_free_electrons_eV": 4.92, "least_unscreened_plasma_energy_over_polarisations_eV": 4.43, "polarisation_of_plasmon_and_onset": "in the direction in which the crystal conducts best", "lowest_plasmon_eV": 15.08, "interband_onset_eV": null, "reflectance_percent": {"450 nm": 60, "550 nm": 67, "633 nm": 68, "650 nm": 68}, "permittivity_at_633_nm": {"ε1": -13, "ε2": 23}, "interband_ε2": {"0.5 eV": 99, "0.75 eV": 64, "1 eV": 49, "1.25 eV": 37, "1.5 eV": 33, "2 eV": 22, "3 eV": 11, "5 eV": 7.9}, "plasmonic_quality_−ε1/ε2_at_633_nm": 0.58, "colour_CIELAB": {"L*": 85, "a*": -1, "b*": 6, "C*": 6}, "sunlight_absorbed_by_an_opaque_piece_percent": 32, "daylight_through_a_10_nm_film_percent": 22, "width_of_hyperbolic_range_eV": 0.0, "absorption_of_a_small_sphere_in_water_um2_per_um3": {"400 to 700 nm": 16, "700 to 1350 nm": 3.8}, "mean_interband_ε2_from_800_to_2500_nm": 53}, "ground_state": {"method": "r²SCAN", "program": "dft", "energy_above_hull_meV_per_atom": 89, "magnetic_order": "none"}, "notes_on_the_results": {"notes": ["The free electrons' plasma energy is 4.92 eV (5.3 along b, 5.0 at 42° from c and 4.4 at 40° from a). The plasmon is given for light polarised in the direction in which the crystal conducts best. With the transitions between bands, the lowest plasmon lies at 15.08 eV, where that polarisation's ε₁ rises through zero and ε₂, with the free electrons' part, is 1.0.", "For light polarised in the direction in which the crystal conducts best, the ε₂ of the transitions between bands is already over 1 at 0.3 eV, the lowest energy that is looked at, so no onset is given. A clear window, in which it stays under 1 just above the plasmon, is looked for only where the plasmon lies under 5 eV.", "At 633 nm, by axis, ε is −21 + 25i at 27° from a, −12 + 22i along b and −6.1 + 21i at 25° from c. Depending on the polarisation, the reflectance runs from 61 to 75%, a contrast of 14 points.", "The absorption of a small sphere of it in water has no strong, clear peak between 0.5 and 5 eV, but rises to 68 μm² per μm³ by 5 eV. The sphere's plasmon needs ε₁ near −3.5 and a small ε₂."]}, "run_times": {"this_property": ["r²SCAN single point with independent-particle optics (7 atoms, 384 k-points, 121 bands, k·p interpolation between the k-points): 4.0 min on 4 vCPUs (Intel Xeon)."]}}